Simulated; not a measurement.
{"formula": "V4Ni2N", "space_group": "Fd-3m", "property": "electric field gradients and quadrupole couplings", "method": {"name": "r²SCAN", "program": "our DFT code", "known_error": "In our tests on 74 crystals, none a known magnet or with a U, 83 quadrupole couplings lay typically 10% from the measured ones, but small ones can be far off, and in four salts with nearly degenerate d orbitals Fe's Mössbauer splittings were mostly 1.6 to 3 times too large."}, "notes": ["The gradients are for atoms at rest. Vzz is the tensor's principal value of largest size. A coupling is the size of eQVzz/h, for the isotope's tabulated quadrupole moment Q (Stone, IAEA, INDC(NDS)-0833, 2021). A site's number counts its element's sites in the structure's order.", "The gradient at Ni is less sure than the known error says. In our repeats of gradients over 0.3 × 10²¹ V/m² that passed our other checks, our DFT code's and VASP's sizes differed by over a quarter at 17 of 48 sites of Ni and 12 of 44 of Ir, against 4% of all others."], "caution": "Some of these results are doubtful; see the notes after them.", "values": {"sites": {"V1": {"Vzz_1e21_V_per_m2": -2.05, "asymmetry": 0.06, "Vzz_axis": "along ⟨111⟩", "isotope": "51V", "quadrupole_coupling_size_MHz": 2.58, "highest_NQR_line_MHz": 0.552}, "V2": {"Vzz_1e21_V_per_m2": -1.68, "asymmetry": 0.47, "Vzz_axis": "along ⟨110⟩", "isotope": "51V", "quadrupole_coupling_size_MHz": 2.11, "highest_NQR_line_MHz": 0.441}, "Ni": {"Vzz_1e21_V_per_m2": -4.11, "asymmetry": 0.15, "isotope": "61Ni", "quadrupole_coupling_size_MHz": 16.1, "highest_NQR_line_MHz": 8.09}, "N": {"Vzz_1e21_V_per_m2": 0.23, "asymmetry": 0.15, "isotope": "14N", "quadrupole_coupling_size_MHz": 0.113, "highest_NQR_line_MHz": 0.089}}}, "structure": {"origin_choice": 2, "cell": {"a": 10.782}, "sites": [["V", "16c", 0, 0, 0], ["V", "48f", 0.4435, 0.125, 0.125], ["Ni", "32e", 0.2067, 0.2067, 0.2067], ["N", "16d", 0.5, 0.5, 0.5]], "relaxed_in": "r²SCAN", "starting_structure": "a calculated one from the Materials Project"}, "ground_state": {"method": "r²SCAN", "program": "our DFT code", "energy_above_hull_meV_per_atom": 0, "magnetic_order": "antiferromagnetic"}, "notes_on_the_results": {"notes": ["By Löwdin's projections, V1's d orbitals hold 4.05 electrons, and dxy + dx²−y² − (dxz + dyz)/2 − dz² is −0.11, with z along the axis of Vzz; V2's d orbitals hold 3.90 electrons, and dxy + dx²−y² − (dxz + dyz)/2 − dz² is +0.19, with z along the axis of Vzz. These counts move charge from anions to cations, so they compare only between sites with like neighbours, and to about 0.03 electron. A positive imbalance makes Vzz more positive, but uneven p orbitals, which aren't counted, often outweigh it.", "At Ni and N, a coarser mesh of k-points may change the gradient by up to a quarter, or by 0.04 × 10²¹ V/m² where it is small.", "The gradients are those of the magnetic state, whose order, uneven filling of the orbitals or slight distortion can give a site a gradient or an asymmetry that the structure's symmetry forbids. Where it makes a site's atoms differ, the largest is given. Vzz runs from −1.68 to −0.88 at V2. An NQR line leaves out the hyperfine field of that order, which would split it.", "The remaining notes are on the crystal's structure and ground state.", "DFT often gives a metal weak moments that the real one lacks, so this one's may not be real.", "In its magnetic order, a distortion shifts atoms by up to 0.05 Å, which is averaged out in the structure that is given."]}, "run_times": {"this_property": ["Our DFT code, r²SCAN single point with electric field gradients, 2 runs (56 atoms, spin-polarised): 13 min (96 k-points) and 14 min (200 k-points) on 16 vCPUs (AMD EPYC).", "Our DFT code, r²SCAN single point (56 atoms, 216 k-points, spin-polarised): 27 min on 16 vCPUs (AMD EPYC).", "Together these used 15 vCPU-hours."]}}